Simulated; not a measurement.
{"formula": "TiO2", "space_group": "I4_1/amd", "property": "core-level binding energy in X-ray photoemission", "of": {"line": "O 1s"}, "method": {"name": "HSE06 without the valence electrons' spin–orbit coupling, with a core electron taken out of one atom in a supercell of 54 atoms, and the valence electrons relaxed (ΔSCF)", "program": "dft", "known_error": "In our tests without moments, this calculation in HSE06 missed 25 measured lines of B to Ti by 0.45 eV on average, mostly on the low side."}, "notes": ["The hole leaves the supercell charged. The DFT code adds 0.41 eV for its periodic images, with the electrons' permittivity of 5.7 to 6.2 that it gives in r²SCAN.", "Counted from the valence band's top, an energy tells as much of that top as of the atom's charge, and a spectrum that is counted from the Fermi level would lie higher.", "The energies are the calculation's own, with no measured line to set their scale. In the supercell, the DFT code's search for a lower state of the electrons was off. Satellites, vibrations and surfaces are left out.", "The remaining notes are on the crystal's structure and ground state.", "The gap in r²SCAN is typically 20 to 30% too narrow, by our tests."], "values": {"binding_energy_from_the_valence_band_top_eV": 526.25, "counted_from": "the valence band's top"}, "structure": {"origin_choice": 2, "cell": {"a": 3.778, "c": 9.583}, "sites": [["Ti", "4a", 0, 0.75, 0.125], ["O", "8e", 0, 0.25, 0.0823]], "relaxed_in": "r²SCAN", "starting_structure": "a measured one from the Crystallography Open Database"}, "ground_state": {"method": "r²SCAN", "program": "dft", "energy_above_hull_meV_per_atom": 0, "magnetic_order": "none"}, "notes_on_the_results": {"notes": ["The same calculation in plain r²SCAN gives 527.58 eV. Part of that difference is the core's own, and alike in all of the element's crystals.", "The energies include +0.05 eV, by which a finer search of the k-points moves their zero in the ground state's own functional."]}, "run_times": {"this_property": ["HSE06 single point (6 atoms, 72 k-points): 6 s on 16 vCPUs (AMD EPYC).", "r²SCAN DFPT permittivity and Born charges with their ground state (6 atoms, 243 k-points, 243-point k-mesh for the density and further k-points of its own for the field's response): 7 s on 4 vCPUs (AMD EPYC).", "pydefect, image-charge correction: 2 s on 4 vCPUs (AMD EPYC).", "HSE06 ΔSCF core-level binding energy from a ground state and a spin-polarised core-hole run (54 atoms, 2×2×2 k-mesh): 12 min on 16 vCPUs (AMD EPYC).", "r²SCAN single point (6 atoms, 72 k-points): 4 s on 4 vCPUs (AMD EPYC).", "r²SCAN ΔSCF core-level binding energy from a ground state and a spin-polarised core-hole run (54 atoms, 2×2×2 k-mesh): 28 s on 16 vCPUs (AMD EPYC).", "Together these used 3.3 vCPU-hours."]}}